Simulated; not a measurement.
{"formula": "La4BiSbTe2", "space_group": "P2/m", "property": "plasma frequency and Fermi velocity", "method": {"name": "r²SCAN+rVV10", "program": "The DFT code and BoltzTraP2 26.3.1", "known_error": "In our tests on 28 metals, its plasma frequencies missed the measured ones by 13% in the median and were mostly too high, most of all in the magnets Fe and FeSn, at 1.7 and 2.6 times the measured."}, "notes": ["BoltzTraP2 interpolated the bands from 11398 irreducible k-points. The sums over the Fermi surface are at 300 K, without spin–orbit coupling. The plasma frequency is Drude's, unscreened. All electrons are taken to have one mean free path λ, which isn't calculated. Correlations that make electrons heavier are left out."], "values": {"plasma_frequency_eV": 3.71, "rms_fermi_velocity_1e5_m_per_s": 6.4, "resistivity_times_mean_free_path_1e-16_ohm_m2": 23.5, "lowest_plasma_frequency_eV": 3.6, "highest_plasma_frequency_eV": 3.83, "resistivity_times_mean_free_path_along_best_axis_1e-16_ohm_m2": 22.3, "resistivity_times_mean_free_path_along_worst_axis_1e-16_ohm_m2": 24.8}, "structure": {"cell": {"a": 7.965, "b": 4.617, "c": 8.007, "beta": 109.53}, "sites": [["La", "2m", 0.2438, 0, 0.7448], ["La", "2n", 0.246, 0.5, 0.2519], ["Bi", "1a", 0, 0, 0], ["Sb", "1f", 0, 0.5, 0.5], ["Te", "1e", 0.5, 0.5, 0], ["Te", "1g", 0.5, 0, 0.5]], "relaxed_in": "r²SCAN+rVV10", "starting_structure": "a calculated one from the Alexandria database"}, "ground_state": {"method": "r²SCAN+rVV10", "program": "dft", "energy_above_hull_meV_per_atom": 2, "magnetic_order": "none"}, "notes_on_the_results": {"notes": ["The plasma frequency is 3.83 eV normal to the bc plane, 3.70 along c and 3.60 along b, with a root mean square of 3.71. On their own k-mesh, these sums have 0.45 states per eV and atom at the Fermi level.", "The resistivity times λ is 22.3 × 10⁻¹⁶ Ω m² at 4° from the normal to the bc plane, 23.5 at 4° from c and 24.8 along b, with a harmonic mean of 23.5."]}, "run_times": {"this_property": ["r²SCAN+rVV10 single point with band energies, 17 runs (8 atoms, 168 k-points): from 10 s (bands at 200 k-points) to 86 s (bands at 2,027 k-points) on 16 vCPUs, summing to 13 min.", "BoltzTraP2, band interpolation and Boltzmann transport, 4 runs (8 atoms, 4 bands): from 3 s (540 irreducible k-points) to 9 s (1,456 irreducible k-points) on 4 vCPUs (Intel Xeon), summing to 20 s.", "BoltzTraP2, band interpolation and Boltzmann transport, 2 runs (8 atoms, 4 bands): 44 s (4,054 irreducible k-points) and 7.1 min (11,398 irreducible k-points) on 32 vCPUs (AMD EPYC).", "Together these used 7.6 vCPU-hours."]}}